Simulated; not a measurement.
{"formula": "Zr3RhAu2Zn3", "space_group": "P-62m", "property": "Mössbauer parameters", "of": {"nucleus": "197Au"}, "method": {"name": "r²SCAN", "program": "dft", "known_error": "Those of linear gold(I) were 11 to 38% too small, and those of square-planar gold(III) up to 1.9 mm/s off, most of all where the measured one is near zero."}, "notes": ["Spin–orbit coupling is left out, which can move the gradients at and beside Au. In our tests it moved some heavy elements' by next to nothing, and Bi's in Bi₂Se₃ by over half.", "The line was fitted to shifts from −1.47 to +2.45 mm/s, so one outside that range may be further off."], "structure": {"cell": {"a": 7.508, "c": 3.223}, "sites": [["Zr", "3f", 0.3661, 0, 0], ["Rh", "1a", 0, 0, 0], ["Au", "2d", "1/3", "2/3", 0.5], ["Zn", "3g", 0.7154, 0, 0.5]], "relaxed_in": "r²SCAN", "starting_structure": "a calculated one from the Open Quantum Materials Database"}, "values": {"sites": {"Au": {"isomer_shift_mm_per_s": null, "quadrupole_splitting_mm_per_s": 3.31, "Vzz_1e21_V_per_m2": 31.2, "asymmetry": 0, "Vzz_axis": "along c"}}}, "ground_state": {"method": "r²SCAN", "program": "dft", "energy_above_hull_meV_per_atom": 47, "magnetic_order": "none"}, "notes_on_the_results": {"notes": ["The parameters are for atoms at rest. Velocities are for the γ ray of 77.3 keV. The splitting has the sign of eQVzz, for the ground level's tabulated quadrupole moment Q of +547 mb (Stone, IAEA, INDC(NDS)-0833, 2021).", "At Au the isomer shift comes out as +5.83 mm/s.", "By Löwdin's projections in the DFT code, Au's d orbitals hold 9.54 electrons, and dxy + dx²−y² − (dxz + dyz)/2 − dz² is −0.03, with z along the axis of Vzz. These counts move charge from anions to cations, so they compare only between sites with like neighbours, and to about 0.03 electron. A positive imbalance makes Vzz more positive, but uneven p orbitals, which aren't counted, often outweigh it.", "The isomer shift is against a source in Pt, from the density at the nucleus by a straight line that is fitted to the measured shifts of 12 sites. It misses those by nearly a fifth of their range, so the shift isn't given as a value."]}, "run_times": {"this_property": ["r²SCAN single point with electric field gradients (9 atoms, 3,025 k-points): 2.6 min on 4 vCPUs (Intel Xeon).", "r²SCAN single point with electric field gradients on a coarser k-mesh as a check (9 atoms, 1,620 k-points): 1.7 min on 4 vCPUs (Intel Xeon).", "r²SCAN single point (9 atoms, 735 k-points): 31 s on 4 vCPUs (AMD EPYC).", "Together these used 19 vCPU-minutes."]}}